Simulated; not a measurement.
{"formula": "Hf3ZrO8", "space_group": "P-1", "property": "dielectric response", "method": {"name": "r²SCAN perturbation theory, at 0 K", "program": "dft", "known_error": "In our tests against measurements, in r²SCAN, electronic permittivities under 5, in transition metals' compounds, were typically 10% off (4 crystals), and static ones under 20 were 4% off (85, mostly measured at room temperature)."}, "notes": ["The indices and the reflectance, at normal incidence, hold well below the gap and above the vibrations, and the polarisability is by Clausius and Mossotti's relation. A single permittivity is a mean over directions, and the single index and the reflectance follow from the mean electronic permittivity. The principal indices are listed lowest first, and the birefringence is their spread.", "Tensors have x along a and y in the plane of a and b, and a Born tensor is that of the atom at its site's listed position, with a row for each direction of the field. An element's sites are numbered in the structure's order.", "The listed frequencies are harmonic, at Γ and transverse, with each degenerate set given once. Stability away from Γ wasn't calculated.", "The values leave out spin–orbit coupling.", "The remaining notes are on the crystal's structure and ground state.", "The gap in r²SCAN is typically 20 to 30% too narrow, by our tests."], "values": {"static_permittivity": 18.2, "electronic_permittivity": 4.62, "ionic_permittivity": 13.6, "refractive_index": 2.15, "principal_refractive_indices": [2.094, 2.172, 2.18], "birefringence": 0.086, "reflectance_below_the_gap": 0.133, "electronic_polarisability_Å3_per_formula_unit": 18.2, "static_permittivity_tensor": [[20.4, -1.4, 0.1], [-1.4, 15.4, 0.1], [0.1, 0.1, 18.9]], "electronic_permittivity_tensor": [[4.7, -0.13, 0], [-0.13, 4.44, 0.01], [0, 0.01, 4.72]], "born_charges_e": [{"site": "Hf1", "mean": 5.16, "tensor": [[5.31, -0.2, -0.37], [-0.18, 4.82, -0.35], [-0.12, -0.14, 5.35]]}, {"site": "Hf2", "mean": 5.18, "tensor": [[5.33, -0.2, -0.36], [-0.24, 4.8, -0.31], [-0.16, -0.16, 5.4]]}, {"site": "Hf3", "mean": 5.15, "tensor": [[5.36, -0.25, 0.36], [-0.26, 4.83, 0.34], [0.14, 0.18, 5.26]]}, {"site": "Zr", "mean": 5.22, "tensor": [[5.41, -0.21, 0.35], [-0.22, 4.87, 0.34], [0.14, 0.16, 5.39]]}, {"site": "O1", "mean": -2.58, "tensor": [[-2.41, 0.01, -0.17], [0.05, -2.57, 0.43], [-0.22, 0.39, -2.77]]}, {"site": "O2", "mean": -2.57, "tensor": [[-2.41, 0, 0.15], [0.05, -2.56, -0.43], [0.21, -0.36, -2.74]]}, {"site": "O3", "mean": -2.56, "tensor": [[-2.38, 0, -0.13], [0.05, -2.57, 0.4], [-0.18, 0.34, -2.72]]}, {"site": "O4", "mean": -2.55, "tensor": [[-2.4, -0.01, 0.16], [0.02, -2.55, -0.38], [0.19, -0.35, -2.72]]}, {"site": "O5", "mean": -2.62, "tensor": [[-2.99, 0.25, 1.1], [0.21, -2.25, 0.64], [1.33, 0.64, -2.62]]}, {"site": "O6", "mean": -2.6, "tensor": [[-2.92, 0.21, 1.06], [0.19, -2.29, 0.67], [1.27, 0.65, -2.59]]}, {"site": "O7", "mean": -2.63, "tensor": [[-2.96, 0.18, -1.1], [0.14, -2.28, -0.69], [-1.31, -0.68, -2.65]]}, {"site": "O8", "mean": -2.6, "tensor": [[-2.94, 0.22, -1.05], [0.19, -2.25, -0.66], [-1.28, -0.65, -2.6]]}], "infrared_active_frequencies_cm-1": [88, 106, 137, 162, 179, 192, 217, 223, 235, 252, 262, 276, 290, 314, 330, 333, 339, 342, 381, 389, 404, 473, 480, 496, 503, 513, 550, 587, 593, 651, 723, 727, 750], "permittivity_that_each_adds": [0.0, 0.0, 0.02, 0.01, 0.1, 0.07, 0.15, 1.4, 0.24, 1.4, 0.22, 0.14, 0.08, 3.26, 1.22, 0.15, 0.15, 1.62, 0.03, 1.27, 1.06, 0.01, 0.04, 0.26, 0.42, 0.02, 0.0, 0.07, 0.11, 0.0, 0.02, 0.11, 0.0], "other_optical_frequencies_cm-1": [97, 110, 115, 135, 140, 147, 154, 171, 188, 203, 231, 236, 267, 283, 293, 320, 332, 334, 347, 374, 387, 391, 478, 486, 489, 508, 514, 545, 552, 564, 592, 623, 654, 723, 758, 765], "highest_polar_longitudinal_frequency_cm-1": 804}, "structure": {"cell": {"a": 5.124, "b": 5.304, "c": 10.385, "alpha": 89.94, "beta": 89.92, "gamma": 80.54}, "sites": [["Hf", "2i", 0.2232, 0.2082, 0.4791], ["Hf", "2i", 0.2236, 0.2084, 0.9794], ["Hf", "2i", 0.2244, 0.7089, 0.7712], ["Zr", "2i", 0.224, 0.7088, 0.2711], ["O", "2i", 0.0497, 0.9791, 0.1281], ["O", "2i", 0.0504, 0.4769, 0.1206], ["O", "2i", 0.0526, 0.9777, 0.6284], ["O", "2i", 0.0536, 0.4797, 0.6207], ["O", "2i", 0.4289, 0.3458, 0.8335], ["O", "2i", 0.4303, 0.342, 0.3333], ["O", "2i", 0.4306, 0.844, 0.4175], ["O", "2i", 0.4314, 0.8451, 0.9164]], "relaxed_in": "r²SCAN", "starting_structure": "an ordered model of a disordered alloy, made by putting other elements into a structure from the Materials Project or the Crystallography Open Database and relaxing it with the learned potential PET-OMat"}, "ground_state": {"method": "r²SCAN", "program": "dft", "energy_above_hull_meV_per_atom": 0, "magnetic_order": "none"}, "notes_on_the_results": {"notes": ["Of the 13.6 that the ions add to the mean permittivity, 3.26 comes from the vibration at 314 cm⁻¹ (kinetic energy 84% O and 11% Zr), 1.62 from that at 342 cm⁻¹ (89% O) and 1.40 from that at 223 cm⁻¹ (85% O and 10% Hf). The lowest vibration that adds 0.1 or more is at 217 cm⁻¹ (71% O, 19% Hf and 11% Zr), and adds 0.15. The polar vibrations' mean frequency, weighted by what each adds and taken over inverse squares, is 303 cm⁻¹.", "The lowest optical vibration's kinetic energy is 88% Hf and 10% O, and the highest one's 99% O.", "The structure's symmetry forbids piezoelectricity."]}, "run_times": {"this_property": ["r²SCAN DFPT Γ-point phonons, permittivity and Born charges with their ground state (24 atoms, 40 k-points, further k-points of its own for the field's response): 94 s on 16 vCPUs (AMD EPYC)."]}}